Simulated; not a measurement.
{"formula": "Ca8PtAg2", "space_group": "C2/m", "property": "relaxed structure and formation energy", "method": {"name": "r²SCAN", "program": "dft", "known_error": "On alloys and other crystals with few anions or none in our tests, it missed measured formation enthalpies by 0.05 eV per atom and volumes by 1.5% on average. Its competing phases and elements may have used any of our builds. Put on one zero, their energies agreed within 0.13 meV per atom in nine of ten, but about one magnetic run in fifty ended in another state."}, "notes": ["A learned potential took the relaxation's first steps, and DFT finished it. No distortion of lower symmetry was looked for, except any that an order of spins or orbitals brings, so the crystal may be unstable against one.", "The values with spin–orbit coupling rest on a further run, with no atom moved. All the others leave it out.", "The hull is built from a list of measured and predicted phases of these elements, in the same method. Most of those were relaxed by a learned potential and then loosely by DFT, which in a few left the potential's cell as it was.", "In our tests the cohesive energies of 22 transition metals missed by 0.4 eV per atom on average, and a compound carries its elements' errors in proportion.", "The states at the Fermi level are averaged over about 0.1 eV.", "A label such as Ca1 counts that element's sites, in the structure's order.", "The formation energy is relative to fcc Ca, fcc Pt and fcc Ag.", "Our list of phases has no other structure of this formula, so none was compared."], "values": {"formation_energy_eV_per_atom": -0.301, "energy_above_hull_meV_per_atom": 62, "cohesive_energy_eV_per_atom": 2.85, "band_gap_eV": 0.0, "states_at_fermi_level_per_eV_per_atom": 0.84, "unenhanced_sommerfeld_coefficient_mJ_per_K2_per_mol_of_atoms": 1.97, "density_g_per_cm3": 3.57, "volume_Å3_per_atom": 30.89, "magnetic_order": "none", "formation_energy_with_spin_orbit_eV_per_atom": -0.295, "band_gap_with_spin_orbit_eV": 0.0, "states_at_fermi_level_with_spin_orbit_per_eV_per_atom": 0.82, "dimensions_of_bonding": 3, "is_polar": false, "nearest_neighbours_Å": {"Ca–Pt": 3.01, "Ca–Ag": 3.07}, "neighbours": {"Ca1": "1 Pt at 3.01 Å, 8 Ca at 3.53 to 3.85 Å and 2 Ag at 3.55 Å", "Ca2": "1 Pt at 3.05 Å, 3 Ag (1 at 3.21 and 2 at 3.27 Å) and 7 Ca at 3.50 to 3.82 Å", "Ca3": "3 Ag (1 at 3.07 and 2 at 3.30 Å) and 8 Ca at 3.57 to 3.75 Å", "Ca4": "2 Pt at 3.08 Å, 1 Ag at 3.17 Å and 5 Ca (1 at 3.32, 2 at 3.50 and 2 at 3.53 Å)", "Pt": "8 Ca (2 at 3.01, 2 at 3.05 and 4 at 3.08 Å) [cube]", "Ag": "9 Ca at 3.07 to 3.55 Å"}, "lowest_mixture_of_other_formulas": [{"formula": "Ca3Ag", "space_group": "Pnma", "share_of_atoms": 0.591, "formation_energy_eV_per_atom": -0.178, "structure_is_by_analogy": true}, {"formula": "Ca5Pt2", "space_group": "C2/c", "share_of_atoms": 0.318, "formation_energy_eV_per_atom": -0.738, "structure_is_from": "the Materials Project"}, {"formula": "Ca5Ag3", "space_group": "I4/mcm", "share_of_atoms": 0.091, "formation_energy_eV_per_atom": -0.257, "structure_is_from": "the Materials Project"}], "energy_above_that_mixture_meV_per_atom": 62}, "structure": {"cell": {"a": 18.969, "b": 5.197, "c": 7.173, "beta": 106.06}, "sites": [["Ca", "4i", 0.0888, 0, 0.4191], ["Ca", "4i", 0.1565, 0, 0.9645], ["Ca", "4i", 0.2893, 0, 0.6845], ["Ca", "4i", 0.4691, 0, 0.1955], ["Pt", "2a", 0, 0, 0], ["Ag", "4i", 0.3138, 0, 0.2797]], "relaxed_in": "r²SCAN", "before_relaxation": {"source": "a calculated one from the Alexandria database", "space_group": "C2/m", "cell": {"a": 18.883, "b": 5.271, "c": 7.156, "beta": 106.52}, "sites": [["Ca", "4i", 0.0899, 0, 0.4223], ["Ca", "4i", 0.1555, 0, 0.9638], ["Ca", "4i", 0.2906, 0, 0.6876], ["Ca", "4i", 0.4714, 0, 0.2005], ["Pt", "2a", 0, 0, 0], ["Ag", "4i", 0.315, 0, 0.2817]]}}, "notes_on_the_results": {"notes": ["No lower state came from starting with parallel or opposed spins."]}, "run_times": {"relaxation_and_ground_state": ["The learned potential PET-MAD, first guess at the structure, which DFT may not use (11 atoms): 18 s on 4 vCPUs (AMD EPYC).", "r²SCAN single point, 2 runs (11 atoms): 14 s (120 k-points, light settings) and 37 s (36 k-points, spin-polarised) on 4 vCPUs (AMD EPYC).", "r²SCAN single point, 12 runs (11 atoms): from 12 s (280 k-points) to 96 s (120 k-points, spin-polarised, light settings) on 16 vCPUs, summing to 6.6 min.", "r²SCAN relaxation (11 atoms, 144 k-points, 5 steps): 14 s on 16 vCPUs (AMD EPYC).", "r²SCAN single point with band energies (11 atoms, 144 k-points, bands at 218 k-points): 21 s on 16 vCPUs (AMD EPYC).", "r²SCAN single point with density of states (11 atoms, 72 k-points, 576-point k-mesh for the density of states): 14 s on 16 vCPUs (AMD EPYC).", "r²SCAN+SOC single point with density of states (11 atoms, 72 k-points, 576-point k-mesh for the density of states): 58 s on 16 vCPUs (AMD EPYC).", "Together these used 2.3 vCPU-hours."]}}